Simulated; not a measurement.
{"formula": "Ti2TeSe", "space_group": "P2_1/c", "property": "orbital make-up of the electronic states", "method": {"name": "r²SCAN, with Löwdin's projections of the states", "program": "our DFT code", "known_error": "In our tests on 61 crystals, our DFT code and VASP agreed within 0.05 eV on a centre and 1 point on a share nine times in ten, but another choice of orbitals often changes a share by 10 to 60% of itself, and typically moves a centre by 0.1 eV, or by 0.3 for an early metal's d and 0.7 for a metal's p."}, "notes": ["Our DFT code projects the states on free atoms' orbitals, made orthogonal by Löwdin's method, and our own script averages over energy, so counts and shares are approximate.", "A shell's centre is the mean energy of the middle 80% of its filled states, over all its element's atoms, and its marks are the means around their 10% and 90% points. Its count includes its share of the bonds, so a formally empty shell has one too.", "Energies are from the Fermi level, and states are counted down to −17 eV. A shell may have gaps between its marks, so its centre is a mean and needn't be a level. Weight in a distant band can pull a mark far out, and the centre too.", "Densities of states are of both spins, and are converged to about 5%, except beside narrow peaks and in dips. Those at the Fermi level are averaged over about 0.1 eV, so beside a steep edge they take in its tail.", "The rest of the states lies in shells that aren't named, such as most elements' outer s, or in no orbital, as between the atoms. Most metals' empty p shells aren't projected on, so their neighbours' counts and shares take in part of that weight.", "These states are calculated without spin–orbit coupling, which would split Se 4p and Te 5p.", "The remaining notes are on the crystal's structure and ground state.", "Without a U, r²SCAN can turn an insulating sulfide or selenide with moments into a metal, as r²SCAN did GaV₄S₈ in our tests, though most such metals had no gap in HSE06 either.", "r²SCAN can give a metal moments that are too large, or that the real one lacks, and can choose the wrong order."], "values": {"filled_shells": {"Ti 3d": {"electrons_per_atom": 3.0, "centre_eV": -1.83, "lower_mark_eV": -5.8, "upper_mark_eV": -0.3}, "Te 5s": {"electrons_per_atom": 1.7, "centre_eV": -12.34, "lower_mark_eV": -12.9, "upper_mark_eV": -10.7}, "Te 5p": {"electrons_per_atom": 4.6, "centre_eV": -3.99, "lower_mark_eV": -6.0, "upper_mark_eV": -2.4}, "Se 4p": {"electrons_per_atom": 4.6, "centre_eV": -4.79, "lower_mark_eV": -6.3, "upper_mark_eV": -3.2}}, "states_at_the_fermi_level_per_eV_per_atom": 0.56, "mean_states_per_eV_per_atom_in_ranges_from_the_fermi_level": {"−1.5 to 0 eV": 0.67, "−0.3 to 0 eV": 0.64, "0 to 0.3 eV": 0.37, "0 to 1.5 eV": 0.92}, "shares_at_the_fermi_level_percent": {"Ti 3d": 87, "Te 5p": 5, "Se 4p": 3, "the rest": 5}, "states_at_the_fermi_level_per_eV_per_atom_of_its_element": {"Ti 3d": 0.98, "Te 5s": 0.005, "Te 5p": 0.12, "Se 4p": 0.063}}, "structure": {"cell": {"a": 7.49, "b": 6.575, "c": 6.57, "beta": 90.38}, "sites": [["Ti", "4e", 0.0997, 0.1924, 0.5007], ["Ti", "4e", 0.3405, 0.7066, 0.0105], ["Te", "4e", 0.3735, 0.0916, 0.222], ["Se", "4e", 0.118, 0.577, 0.2845]], "relaxed_in": "r²SCAN", "starting_structure": "a calculated one from the Alexandria database"}, "ground_state": {"method": "r²SCAN", "program": "our DFT code", "energy_above_hull_meV_per_atom": 38, "magnetic_order": "antiferromagnetic"}, "notes_on_the_results": {"notes": ["Within 1.5 eV of the Fermi level the density of states, per eV and atom and averaged over about 0.1 eV, is highest (1.64) at +1.30 eV. Within 1.5 eV of the Fermi level it is lowest (0.006) at the lower end of that range."]}, "run_times": {"this_property": ["Our DFT code, r²SCAN single point with density of states (32 atoms, 108 k-points, 500-point k-mesh for the density of states, spin-polarised): 5.2 min on 16 vCPUs (AMD EPYC)."]}}